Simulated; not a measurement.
{"formula": "Ca2Ir3ZnGe4", "space_group": "P-4m2", "property": "Bader charges", "method": {"name": "r²SCAN, with Bader's analysis of the density", "program": "our DFT code", "known_error": "In our tests on over 100 crystals, our DFT code's and VASP's mean charges of an element differed by 0.01 e in the median, and by about 0.3 e at most, in perchlorates, where our DFT code's match a calculation with all the electrons."}, "notes": ["Sites are numbered by element in the order of the structure's list, and are given only where an element's atoms differ by 0.05 e or more.", "A Bader charge is not an oxidation state: in a salt it's usually smaller, and in an alloy it also counts how the atoms share the space.", "Our own script averages the atoms' charges, and gives any maximum of the density on a bond between two like atoms of a non-metal or metalloid to those atoms.", "Electrons between the atoms, as in an electride, count as an atom's unless the density has a maximum there.", "The values leave out spin–orbit coupling."], "values": {"mean_charges_e": {"Ca": 1.43, "Ir": -1.24, "Zn": 0.28, "Ge": 0.14}, "charges_of_unlike_sites_e": {"Ir1": -1.06, "Ir2": -1.32, "Ge1": 0.43, "Ge2": 0.42, "Ge3": -0.14}, "mean_basin_volumes_Å3": {"Ca": 13.3, "Ir": 24.6, "Zn": 14.4, "Ge": 16.8}}, "structure": {"cell": {"a": 4.181, "c": 10.412}, "sites": [["Ca", "2g", 0, 0.5, 0.2533], ["Ir", "1a", 0, 0, 0], ["Ir", "2g", 0, 0.5, 0.627], ["Zn", "1b", 0.5, 0.5, 0], ["Ge", "1c", 0.5, 0.5, 0.5], ["Ge", "1d", 0, 0, 0.5], ["Ge", "2g", 0, 0.5, 0.8621]], "relaxed_in": "r²SCAN", "starting_structure": "a calculated one from the Alexandria database"}, "ground_state": {"method": "r²SCAN", "program": "our DFT code", "energy_above_hull_meV_per_atom": 86, "magnetic_order": "none"}, "run_times": {"this_property": ["Our DFT code, r²SCAN single point with Bader charges (10 atoms, 486 k-points): 51 s on 4 vCPUs (AMD EPYC)."]}}